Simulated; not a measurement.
{"formula": "Fe2IrPt5", "space_group": "Pbam", "property": "orbital make-up of the electronic states", "method": {"name": "r²SCAN, with Löwdin's projections of the states", "program": "our DFT code", "known_error": "In our tests on 61 crystals, our DFT code and VASP agreed within 0.05 eV on a centre and 1 point on a share nine times in ten, but another choice of orbitals often changes a share by 10 to 60% of itself, and typically moves a centre by 0.1 eV, or by 0.3 for an early metal's d and 0.7 for a metal's p."}, "notes": ["Our DFT code projects the states on free atoms' orbitals, made orthogonal by Löwdin's method, and our own script averages over energy, so counts and shares are approximate.", "A shell's centre is the mean energy of the middle 80% of its filled states, over all its element's atoms, and its marks are the means around their 10% and 90% points. Its count includes its share of the bonds, so a formally empty shell has one too.", "Energies are from the Fermi level, and states are counted down to −12 eV. A shell may have gaps between its marks, so its centre is a mean and needn't be a level. Weight in a distant band can pull a mark far out, and the centre too.", "Densities of states are of both spins, and are converged to about 5%, except beside narrow peaks and in dips. Those at the Fermi level are averaged over about 0.1 eV, so beside a steep edge they take in its tail.", "The rest of the states lies in shells that aren't named, such as most elements' outer s, or in no orbital, as between the atoms. Most metals' empty p shells aren't projected on, so their neighbours' counts and shares take in part of that weight.", "These states are calculated without spin–orbit coupling, which would split Ir 5d and Pt 5d.", "The remaining notes are on the crystal's structure and ground state.", "r²SCAN puts the magnetic metals Cr, Fe and Co too low in energy beside many of their compounds, so one that has been made can seem unstable, most of all where that element is among its competing phases.", "r²SCAN can give a metal moments that are too large, or that the real one lacks, and can choose the wrong order."], "structure": {"cell": {"a": 5.517, "b": 11.028, "c": 3.812}, "sites": [["Fe", "4g", 0.2429, 0.1225, 0], ["Ir", "2b", 0, 0, 0.5], ["Pt", "2d", 0, 0.5, 0.5], ["Pt", "4g", 0.2503, 0.8771, 0], ["Pt", "4h", -0.0014, 0.2484, 0.5]], "relaxed_in": "r²SCAN", "starting_structure": "a calculated one from the Alexandria database"}, "values": {"filled_shells": {"Fe 3d": {"electrons_per_atom": 6.4, "centre_eV": -4.1, "lower_mark_eV": -6.2, "upper_mark_eV": -1.3}, "Ir 5d": {"electrons_per_atom": 8.0, "centre_eV": -3.2, "lower_mark_eV": -6.3, "upper_mark_eV": -0.8}, "Pt 5d": {"electrons_per_atom": 8.9, "centre_eV": -3.81, "lower_mark_eV": -6.4, "upper_mark_eV": -1.2}}, "states_at_the_fermi_level_per_eV_per_atom": 0.64, "mean_states_per_eV_per_atom_in_ranges_from_the_fermi_level": {"−1.5 to 0 eV": 0.87, "−0.3 to 0 eV": 0.61, "0 to 0.3 eV": 0.7, "0 to 1.5 eV": 0.95}, "shares_at_the_fermi_level_percent": {"Pt 5d": 59, "Ir 5d": 18, "Fe 3d": 14, "the rest": 10}, "states_at_the_fermi_level_per_eV_per_atom_of_its_element": {"Fe 3d": 0.35, "Ir 5d": 0.9, "Pt 5d": 0.61}}, "ground_state": {"method": "r²SCAN", "program": "our DFT code", "energy_above_hull_meV_per_atom": 13, "magnetic_order": "antiferromagnetic"}, "notes_on_the_results": {"notes": ["Within 1.5 eV of the Fermi level the density of states, per eV and atom and averaged over about 0.1 eV, is highest (1.94) at +0.90 eV. It stays above half of that from +0.63 to +1.13 eV. Within 1.5 eV of the Fermi level it is lowest (0.44) at the upper end of that range."]}, "run_times": {"this_property": ["Our DFT code, r²SCAN single point with density of states (32 atoms, 140 k-points, 648-point k-mesh for the density of states, spin-polarised): 8.1 min on 16 vCPUs (Intel Xeon)."]}}